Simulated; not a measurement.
{"formula": "K8Br4Cl3", "space_group": "C2/m", "property": "orbital make-up of the electronic states", "method": {"name": "r²SCAN+rVV10, with Löwdin's projections of the states", "program": "our DFT code", "known_error": "In our tests on 61 crystals, our DFT code and VASP agreed within 0.05 eV on a centre and 1 point on a share nine times in ten, but another choice of orbitals often changes a share by 10 to 60% of itself, and typically moves a centre by 0.1 eV, or by 0.3 for an early metal's d and 0.7 for a metal's p."}, "notes": ["Our DFT code projects the states on free atoms' orbitals, made orthogonal by Löwdin's method, and our own script averages over energy, so counts and shares are approximate.", "A shell's centre is the mean energy of the middle 80% of its filled states, over all its element's atoms, and its marks are the means around their 10% and 90% points. Its count includes its share of the bonds, so a formally empty shell has one too.", "Energies are from the valence-band top, and states are counted down to −17 eV. A shell may have gaps between its marks, so its centre is a mean and needn't be a level. Weight in a distant band can pull a mark far out, and the centre too.", "The shares of the highest filled and the lowest empty state are means over any states that are degenerate with them. Those within 0.3 eV can differ, since a flatter band nearby can outweigh that state.", "These states are calculated without spin–orbit coupling, which would split Br 4p.", "The remaining notes are on the crystal's structure and ground state.", "r²SCAN+rVV10 can choose the wrong magnetic order, or give one to a crystal that really has none."], "caution": "Some of these results are doubtful; see the notes after them.", "structure": {"cell": {"a": 12.85, "b": 12.847, "c": 9.084, "beta": 135.01}, "sites": [["K", "4g", 0, 0.2526, 0], ["K", "4h", 0, 0.2459, 0.5], ["K", "4i", 0.2486, 0, 0.5052], ["K", "4i", 0.2482, 0, 0.9913], ["Br", "2a", 0, 0, 0], ["Br", "2d", 0, 0.5, 0.5], ["Br", "4e", 0.25, 0.25, 0], ["Cl", "2c", 0, 0, 0.5], ["Cl", "4f", 0.25, 0.25, 0.5]], "relaxed_in": "r²SCAN+rVV10", "starting_structure": "a calculated one from the Alexandria database"}, "values": {"filled_shells": {"K 3p": {"electrons_per_atom": 5.9, "centre_eV": -15.57, "lower_mark_eV": -15.7, "upper_mark_eV": -15.4}, "Br 4p": {"electrons_per_atom": 5.8, "centre_eV": -4.69, "lower_mark_eV": -5.2, "upper_mark_eV": -4.4}, "Cl 3p": {"electrons_per_atom": 5.8, "centre_eV": -4.96, "lower_mark_eV": -5.3, "upper_mark_eV": -4.6}}, "shares_within_0.3_eV_of_the_valence_band_top_percent": {"Br 4p": 4, "Cl 3p": 2, "the rest": 94}, "shares_within_0.3_eV_of_the_conduction_band_bottom_percent": {"Br 4p": 4, "Cl 3p": 2, "the rest": 94}, "shares_of_the_highest_filled_state_percent": {"Cl 3p": 4, "Br 4p": 3, "the rest": 92}, "shares_of_the_lowest_empty_state_percent": {"Br 4p": 3, "Cl 3p": 1, "the rest": 96}}, "ground_state": {"method": "r²SCAN+rVV10", "program": "our DFT code", "energy_above_hull_meV_per_atom": 34, "magnetic_order": "antiferromagnetic"}, "notes_on_the_results": {"notes": ["The highest energy at which K 3p holds most of the states is −15.25 eV, and the next band begins 9.70 eV above that.", "The rest of the states lies in shells that aren't named, such as most elements' outer s, or in no orbital, as between the atoms. At the valence-band top and conduction-band bottom it is so large that the named shells are a poor description. Most metals' empty p shells aren't projected on, so their neighbours' counts and shares take in part of that weight.", "The remaining notes are on the crystal's structure and ground state.", "Each spin is spread over several atoms or lies between them. The spin density's absolute value adds up to 0.95 μB per formula unit, and the moments within atomic spheres, without their signs, to 0.11. The state that counts as parallel spins has a net moment of 1.00 μB per formula unit."]}, "run_times": {"this_property": ["Our DFT code, r²SCAN+rVV10 single point with density of states (30 atoms, 48 k-points, 180-point k-mesh for the density of states, spin-polarised): 6.2 min on 16 vCPUs (Intel Xeon)."]}}